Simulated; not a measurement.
{"material": "amorphous Er₀.₅Mg₀.₅O₀.₉₁N₀.₂₃ on monolayer WSe₂", "family": "amorphous insulators on monolayer channels", "design": {"channel": "WSe2", "host": "Er", "guest": "Mg", "share": 0.5, "nitrogen": 0.2}, "what": "one periodic stack of amorphous Er₀.₅Mg₀.₅O₀.₉₁N₀.₂₃ and monolayer WSe₂, with two interfaces", "formula": "Er31Mg31W12H8N15O59Se24", "method": "A stack is periodic, with one perfect trigonal prismatic sheet of 12 formula units between the two faces of a film of the insulator. The film was melted and quenched alone by the learned potential PET-MAD, with every mass set to 25 u, and four hydrogens on each face, which extra anions balance (two H₂O in an oxide). Restraints kept it within 21 Å, the anions apart, and each hydrogen on an anion near its face. That potential, with D3's dispersion, laid the sheet on the film and set the stack's height. Then r²SCAN+rVV10 relaxed its atoms for up to about eight steps at Γ, and r²SCAN at one other k-point lined up the sheet and the film's middle by the potentials at their atoms. The insulator's edges are medians over 6 cells of the glass alone, which PET-MAD quenched and r²SCAN relaxed. They are from PBE0 with 1/ε∞ of exact exchange, in one snapshot of PET-MAD's zero-point and 300 K vibrations. The sheet is cut from the 2H crystal, as r²SCAN+rVV10 relaxes that. Its edges are the free sheet's in HSE06, each moved as spin–orbit coupling moves r²SCAN's. The code is our DFT code, but for the crystal, the spin–orbit shifts and the glass's ε∞, which are VASP's.", "check_against_measurements": {"summary": "This method failed its check, against 20 barriers for holes by photoemission on MoS₂ and WS₂ of one or more layers. A change of insulator was 1.31 eV off (root mean square), where 0.5 was allowed and predicting no change gives 1.28. The values were 1.0 eV off, and the worst, one each of TiO₂ and ZnO, 2.5 eV. Three changes of channel on silica were 0.95 eV off, against 0.57. Six conduction edges by internal photoemission were from 0.4 eV too low to 1.4 eV too high. These figures are from before hydrogen was tethered to the anions in the melt. The channel's gap, which the barrier for electrons subtracts, is unchecked, as are the density, the permittivity and the bonds.", "properties": {}}, "known_limit": "Where our DFT code holds a lanthanide's 4f shell in the core, it uses pslibrary's PAW files with an added f projector. That projector was set by agreement with VASP, so a repeat in VASP isn't wholly independent.", "caveats": ["The barriers rest on the dipoles of the film's faces, which the potential and the assumed amount of hydrogen set, and the standard errors leave that out. The potential feels no long-range field, and nothing keeps a film unpolarised. So a stack's barriers are for the film's middle, between faces whose own can differ by 2 eV. An insulator that is grown on a sheet may meet it quite differently, and its screening of the sheet's gap isn't included.", "A stack has a gap if r²SCAN gives it over 0.3 eV at its one k-point. The others are averaged in, and the mean is unsound if they are the majority.", "The learned potential treated Er as Y. DFT has Er with its 4f shell in the core, so the edges leave out any 4f levels.", "By our own rule, a cell is partly crystallised if its cations' strongest Bragg peak is over half a perfect crystal's. Glassy ones have 0.15 to 0.4 of it, and some lie between.", "The hybrid's gaps of these glasses can miss those of real films by about 2 eV either way. Silica's is 9.9 eV against a measured 8.9 (Afanas'ev and Stesmans, 2000).", "The quick quench leaves defects in some films, such as molecules of water, or silicon with under four anions."], "this_stack": {"electron_barrier_ev": 2.413, "hole_barrier_ev": -0.308, "r2scan_gap_at_one_k_point_ev": 0.531}, "mean_of_all_stacks": {"electron_barrier_ev": 2.204, "hole_barrier_ev": -0.1, "percent_with_a_gap": 87.5}, "partly_crystallised": false, "strongest_bragg_peak_of_the_cations": 0.183, "closest_pair_across_without_hydrogen": {"atoms": "Se–O", "angstrom": 2.83}, "hydrogens_on_no_anion": 0, "oxygens_with_two_or_more_hydrogens": 0, "quench_ps": 14.7, "structure_from_learned_potential": {"lattice_angstrom": [[11.424, 0.0, 0.0], [-5.712, 9.894, 0.0], [0.0, 0.0, 26.641]], "sites_fractional": [["W", 0.1634, 0.6829, 0.0663], ["Se", 0.8314, 0.3492, 0.0028], ["Se", 0.8306, 0.3526, 0.1279], ["W", 0.3311, 0.0167, 0.0664], ["Se", 0.999, 0.6851, 0.003], ["Se", 0.9955, 0.6815, 0.1285], ["W", 0.1631, 0.1843, 0.0668], ["Se", 0.8335, 0.8533, 0.003], ["Se", 0.8294, 0.8488, 0.1293], ["W", 0.3288, 0.5151, 0.0653], ["Se", 0.997, 0.1831, 0.0041], ["Se", 0.9971, 0.1851, 0.1298], ["W", 0.4956, 0.8489, 0.0661], ["Se", 0.1627, 0.5165, 0.0033], ["Se", 0.1645, 0.5168, 0.1285], ["W", 0.4951, 0.3494, 0.0641], ["Se", 0.1626, 0.0163, 0.0055], ["Se", 0.1644, 0.0169, 0.1289], ["W", 0.6653, 0.6872, 0.064], ["Se", 0.3275, 0.3481, 0.0026], ["Se", 0.3322, 0.3509, 0.128], ["W", 0.8325, 0.017, 0.067], ["Se", 0.4956, 0.6837, 0.003], ["Se", 0.4969, 0.6811, 0.1269], ["W", 0.6655, 0.1852, 0.066], ["Se", 0.3298, 0.8496, 0.0039], ["Se", 0.33, 0.85, 0.1286], ["W", 0.8324, 0.5174, 0.0644], ["Se", 0.4977, 0.1819, 0.003], ["Se", 0.4988, 0.1863, 0.1277], ["W", 0.9959, 0.8491, 0.0667], ["Se", 0.6643, 0.5176, 0.0019], ["Se", 0.6632, 0.5191, 0.1234], ["W", 0.9971, 0.3504, 0.0662], ["Se", 0.6652, 0.0163, 0.0049], ["Se", 0.6627, 0.0163, 0.1283], ["Mg", 0.0165, 0.9158, 0.7507], ["N", 0.8332, 0.6241, 0.6649], ["O", 0.3007, 0.2339, 0.8091], ["O", 0.1369, 0.4834, 0.2972], ["O", 0.6562, 0.9701, 0.7911], ["O", 0.2517, 0.7562, 0.3306], ["O", 0.9065, 0.9097, 0.6022], ["Mg", 0.2901, 0.6684, 0.7437], ["O", 0.6078, 0.1957, 0.6223], ["O", 0.6886, 0.7023, 0.5596], ["Mg", 0.2511, 0.1617, 0.6567], ["O", 0.2778, 0.0005, 0.6071], ["O", 0.5903, 0.3919, 0.3291], ["Er", 0.1331, 0.2405, 0.7573], ["O", 0.9111, 0.9194, 0.369], ["O", 0.742, 0.2134, 0.2398], ["O", 0.6091, 0.1629, 0.5198], ["O", 0.8134, 0.0258, 0.2896], ["Mg", 0.4503, 0.5048, 0.7181], ["O", 0.8821, 0.4757, 0.2956], ["O", 0.0679, 0.2407, 0.4893], ["Er", 0.9648, 0.3057, 0.4315], ["O", 0.3704, 0.9058, 0.4579], ["O", 0.1416, 0.9086, 0.801], ["Mg", 0.461, 0.1233, 0.8701], ["Er", 0.0423, 0.8519, 0.6414], ["Er", 0.631, 0.8438, 0.596], ["O", 0.1264, 0.0355, 0.2996], ["Mg", 0.074, 0.5837, 0.5679], ["Er", 0.4647, 0.2354, 0.7621], ["Er", 0.4444, 0.9954, 0.6476], ["Mg", 0.2855, 0.9257, 0.7462], ["Er", 0.2525, 0.8816, 0.5359], ["Mg", 0.8349, 0.9943, 0.7838], ["Mg", 0.0856, 0.3583, 0.548], ["O", 0.503, 0.7286, 0.4761], ["Er", 0.5805, 0.259, 0.2649], ["Er", 0.3761, 0.4526, 0.6071], ["N", 0.4363, 0.6033, 0.3382], ["O", 0.3726, 0.4846, 0.5215], ["Mg", 0.6484, 0.3064, 0.4738], ["Er", 0.9482, 0.0488, 0.5382], ["O", 0.8089, 0.2579, 0.3573], ["O", 0.9584, 0.8975, 0.4888], ["N", 0.4258, 0.8392, 0.5752], ["Er", 0.0816, 0.3695, 0.6578], ["Mg", 0.837, 0.0444, 0.3649], ["O", 0.9422, 0.1884, 0.7186], ["O", 0.0991, 0.8017, 0.7133], ["Mg", 0.0628, 0.4864, 0.8125], ["O", 0.0376, 0.7509, 0.2615], ["Mg", 0.7339, 0.4222, 0.7916], ["N", 0.4013, 0.8419, 0.705], ["O", 0.5119, 0.9958, 0.8958], ["O", 0.2845, 0.2439, 0.5804], ["Er", 0.7878, 0.2227, 0.5764], ["Er", 0.9819, 0.581, 0.7065], ["Er", 0.5705, 0.9529, 0.4896], ["N", 0.2101, 0.523, 0.592], ["O", 0.0244, 0.2171, 0.3671], ["O", 0.5594, 0.4185, 0.6099], ["Er", 0.4651, 0.218, 0.5652], ["N", 0.5089, 0.0442, 0.3], ["O", 0.6072, 0.2689, 0.8317], ["O", 0.8744, 0.3709, 0.6588], ["Mg", 0.0647, 0.6196, 0.3152], ["O", 0.8235, 0.3803, 0.4434], ["O", 0.365, 0.1368, 0.2454], ["O", 0.1596, 0.3904, 0.8113], ["O", 0.7436, 0.0147, 0.5409], ["O", 0.4281, 0.0232, 0.8023], ["Mg", 0.8866, 0.7568, 0.5432], ["N", 0.6758, 0.9771, 0.4123], ["O", 0.0153, 0.0556, 0.8033], ["Er", 0.2026, 0.7202, 0.4153], ["O", 0.8176, 0.6102, 0.4934], ["O", 0.3003, 0.2911, 0.4053], ["O", 0.4606, 0.6773, 0.8747], ["Mg", 0.3271, 0.5547, 0.8265], ["O", 0.0717, 0.0342, 0.6886], ["Er", 0.7926, 0.4545, 0.3713], ["Er", 0.1279, 0.0861, 0.376], ["N", 0.2712, 0.3474, 0.687], ["Mg", 0.326, 0.6869, 0.6406], ["O", 0.1463, 0.4941, 0.4148], ["Mg", 0.0879, 0.7257, 0.8105], ["O", 0.44, 0.6371, 0.7655], ["Mg", 0.6786, 0.6187, 0.624], ["Er", 0.882, 0.7537, 0.425], ["N", 0.6513, 0.5982, 0.407], ["Mg", 0.3357, 0.667, 0.2932], ["O", 0.0477, 0.7432, 0.5736], ["Er", 0.9126, 0.8993, 0.2864], ["Mg", 0.6295, 0.1259, 0.7945], ["O", 0.2917, 0.1045, 0.8949], ["N", 0.2358, 0.6787, 0.8157], ["N", 0.53, 0.6611, 0.655], ["Mg", 0.8368, 0.5912, 0.2561], ["N", 0.9314, 0.5429, 0.7882], ["O", 0.942, 0.41, 0.5345], ["O", 0.5152, 0.3563, 0.4963], ["N", 0.9873, 0.6471, 0.3936], ["O", 0.7619, 0.6929, 0.2855], ["N", 0.601, 0.4532, 0.7407], ["Er", 0.5947, 0.5749, 0.495], ["O", 0.707, 0.997, 0.6607], ["Er", 0.4491, 0.8464, 0.834], ["Er", 0.6019, 0.099, 0.374], ["O", 0.1639, 0.5722, 0.6919], ["O", 0.2978, 0.0879, 0.5029], ["Mg", 0.3664, 0.0683, 0.4399], ["O", 0.6687, 0.238, 0.7349], ["N", 0.9732, 0.2062, 0.599], ["O", 0.678, 0.4515, 0.2225], ["O", 0.3604, 0.0992, 0.7016], ["O", 0.2515, 0.9912, 0.3819], ["Mg", 0.9208, 0.0537, 0.6557], ["O", 0.1583, 0.6651, 0.499], ["Er", 0.9203, 0.302, 0.2882], ["Mg", 0.7471, 0.6508, 0.7284], ["O", 0.4455, 0.7844, 0.2375], ["O", 0.5372, 0.2223, 0.414], ["Er", 0.2787, 0.9559, 0.3034], ["Er", 0.6801, 0.386, 0.6684], ["Er", 0.5679, 0.745, 0.3992], ["Mg", 0.7792, 0.1862, 0.6944], ["O", 0.8056, 0.8366, 0.7452], ["Mg", 0.1613, 0.0539, 0.8405], ["Er", 0.2842, 0.2786, 0.4934], ["Mg", 0.6002, 0.5738, 0.3238], ["Er", 0.5874, 0.8229, 0.7192], ["Er", 0.6302, 0.9959, 0.2504], ["Mg", 0.4966, 0.367, 0.3952], ["Mg", 0.9439, 0.5447, 0.481], ["Mg", 0.3373, 0.6444, 0.5258], ["Er", 0.2366, 0.4291, 0.3597], ["H", 0.0749, 0.761, 0.2281], ["H", 0.6245, 0.4866, 0.2083], ["H", 0.2964, 0.1588, 0.2393], ["H", 0.4397, 0.7379, 0.2066], ["H", 0.2673, 0.0785, 0.9293], ["H", 0.4723, 0.6681, 0.9099], ["H", 0.3277, 0.2932, 0.8377], ["H", 0.558, 0.9978, 0.9263]]}, "structure_after_r2scan": {"lattice_angstrom": [[11.424, 0.0, 0.0], [-5.712, 9.894, 0.0], [0.0, 0.0, 26.641]], "sites_fractional": [["W", 0.1256, 0.6863, 0.0698], ["Se", 0.7913, 0.3512, 0.0065], ["Se", 0.793, 0.3542, 0.1327], ["W", 0.2926, 0.0189, 0.0703], ["Se", 0.9589, 0.6863, 0.0071], ["Se", 0.9565, 0.6838, 0.1321], ["W", 0.125, 0.186, 0.07], ["Se", 0.7941, 0.8554, 0.0064], ["Se", 0.7903, 0.8507, 0.1327], ["W", 0.2903, 0.5172, 0.0688], ["Se", 0.9582, 0.1854, 0.0074], ["Se", 0.959, 0.1868, 0.1332], ["W", 0.4565, 0.8518, 0.0699], ["Se", 0.1237, 0.519, 0.0067], ["Se", 0.1255, 0.5188, 0.1323], ["W", 0.4572, 0.352, 0.0685], ["Se", 0.1248, 0.0187, 0.0079], ["Se", 0.1251, 0.0189, 0.133], ["W", 0.6258, 0.6879, 0.0678], ["Se", 0.2897, 0.3506, 0.0061], ["Se", 0.2924, 0.3527, 0.1322], ["W", 0.7933, 0.0192, 0.0705], ["Se", 0.4566, 0.6864, 0.0062], ["Se", 0.458, 0.6832, 0.1304], ["W", 0.6265, 0.1876, 0.0705], ["Se", 0.2912, 0.8527, 0.0069], ["Se", 0.2913, 0.8522, 0.1333], ["W", 0.7912, 0.5177, 0.0689], ["Se", 0.4597, 0.1849, 0.0071], ["Se", 0.4594, 0.1882, 0.1325], ["W", 0.9576, 0.8522, 0.07], ["Se", 0.6248, 0.5189, 0.0056], ["Se", 0.6237, 0.5214, 0.1294], ["W", 0.9575, 0.3521, 0.0697], ["Se", 0.6264, 0.0196, 0.0088], ["Se", 0.6242, 0.0181, 0.133], ["Mg", 0.0186, 0.909, 0.7491], ["N", 0.8343, 0.622, 0.6596], ["O", 0.3056, 0.2194, 0.8038], ["O", 0.1469, 0.4836, 0.2998], ["O", 0.6615, 0.9679, 0.7848], ["O", 0.2633, 0.761, 0.3328], ["O", 0.9033, 0.9094, 0.5994], ["Mg", 0.3025, 0.6679, 0.7384], ["O", 0.6307, 0.2082, 0.6148], ["O", 0.6941, 0.7, 0.5559], ["Mg", 0.2519, 0.1557, 0.6533], ["O", 0.3388, 0.0234, 0.6009], ["O", 0.6108, 0.4002, 0.3298], ["Er", 0.1417, 0.2356, 0.7534], ["O", 0.9385, 0.9215, 0.3697], ["O", 0.7617, 0.2108, 0.2429], ["O", 0.6131, 0.1558, 0.5144], ["O", 0.8334, 0.0203, 0.292], ["Mg", 0.4539, 0.5023, 0.7158], ["O", 0.891, 0.4713, 0.2986], ["O", 0.0777, 0.2462, 0.4902], ["Er", 0.9817, 0.3097, 0.4309], ["O", 0.3839, 0.9069, 0.4572], ["O", 0.1388, 0.8951, 0.8007], ["Mg", 0.4578, 0.1145, 0.8617], ["Er", 0.0169, 0.8314, 0.642], ["Er", 0.6532, 0.8483, 0.5933], ["O", 0.149, 0.0364, 0.2991], ["Mg", 0.0841, 0.5934, 0.5694], ["Er", 0.4714, 0.2318, 0.7561], ["Er", 0.4766, 0.025, 0.6565], ["Mg", 0.2783, 0.9123, 0.7441], ["Er", 0.2749, 0.8903, 0.5362], ["Mg", 0.8478, 0.0097, 0.7714], ["Mg", 0.0927, 0.3635, 0.5497], ["O", 0.5044, 0.7167, 0.4714], ["Er", 0.6084, 0.2624, 0.2721], ["Er", 0.3772, 0.4456, 0.607], ["N", 0.4464, 0.6014, 0.3378], ["O", 0.3756, 0.4814, 0.5234], ["Mg", 0.6609, 0.3127, 0.474], ["Er", 0.9594, 0.0541, 0.5372], ["O", 0.8223, 0.2615, 0.3598], ["O", 0.9633, 0.9004, 0.488], ["N", 0.4526, 0.8317, 0.5652], ["Er", 0.0881, 0.3741, 0.6581], ["Mg", 0.855, 0.0385, 0.3672], ["O", 0.9405, 0.1769, 0.7206], ["O", 0.0967, 0.7949, 0.7097], ["Mg", 0.0835, 0.4847, 0.7913], ["O", 0.0406, 0.7458, 0.2639], ["Mg", 0.7354, 0.4398, 0.7961], ["N", 0.4036, 0.8324, 0.6966], ["O", 0.5014, 0.9862, 0.8923], ["O", 0.287, 0.2396, 0.5784], ["Er", 0.7927, 0.2186, 0.569], ["Er", 0.9796, 0.5776, 0.7078], ["Er", 0.5758, 0.9417, 0.4905], ["N", 0.2146, 0.5285, 0.5976], ["O", 0.0385, 0.2211, 0.3663], ["O", 0.5578, 0.4109, 0.6098], ["Er", 0.4749, 0.2156, 0.5631], ["N", 0.5351, 0.0515, 0.3074], ["O", 0.6108, 0.2619, 0.8232], ["O", 0.8831, 0.3781, 0.6641], ["Mg", 0.0743, 0.6225, 0.3189], ["O", 0.8379, 0.3774, 0.4447], ["O", 0.3963, 0.1458, 0.251], ["O", 0.18, 0.3877, 0.807], ["O", 0.7578, 0.0179, 0.5375], ["O", 0.4304, 0.0148, 0.7966], ["Mg", 0.8942, 0.7598, 0.5407], ["N", 0.6911, 0.9705, 0.4122], ["O", 0.0202, 0.0516, 0.7985], ["Er", 0.2141, 0.7205, 0.4176], ["O", 0.8256, 0.6087, 0.4927], ["O", 0.3113, 0.2958, 0.4051], ["O", 0.4697, 0.6836, 0.8729], ["Mg", 0.3381, 0.5582, 0.8243], ["O", 0.0731, 0.0271, 0.685], ["Er", 0.8052, 0.4547, 0.374], ["Er", 0.149, 0.0918, 0.3742], ["N", 0.2743, 0.3433, 0.6844], ["Mg", 0.3653, 0.7107, 0.6307], ["O", 0.1596, 0.4981, 0.415], ["Mg", 0.0925, 0.7151, 0.8158], ["O", 0.4546, 0.6415, 0.7628], ["Mg", 0.6764, 0.6092, 0.6187], ["Er", 0.8909, 0.7536, 0.426], ["N", 0.6656, 0.6047, 0.4072], ["Mg", 0.346, 0.6703, 0.2961], ["O", 0.0685, 0.7618, 0.5742], ["Er", 0.9332, 0.896, 0.2902], ["Mg", 0.6301, 0.1194, 0.7846], ["O", 0.2917, 0.0953, 0.8927], ["N", 0.2511, 0.6833, 0.8112], ["N", 0.5409, 0.6607, 0.6524], ["Mg", 0.8456, 0.5861, 0.2585], ["N", 0.9339, 0.5395, 0.7884], ["O", 0.9499, 0.4169, 0.5375], ["O", 0.5212, 0.3587, 0.494], ["N", 0.9982, 0.6475, 0.3951], ["O", 0.7728, 0.6933, 0.284], ["N", 0.6086, 0.4498, 0.7379], ["Er", 0.598, 0.5746, 0.493], ["O", 0.7116, 0.994, 0.6584], ["Er", 0.4587, 0.8464, 0.8286], ["Er", 0.6246, 0.1039, 0.3807], ["O", 0.1359, 0.5284, 0.7139], ["O", 0.3075, 0.0889, 0.5019], ["Mg", 0.3856, 0.0745, 0.4407], ["O", 0.6336, 0.192, 0.7179], ["N", 0.976, 0.208, 0.5998], ["O", 0.6924, 0.4436, 0.2206], ["O", 0.3528, 0.0895, 0.7003], ["O", 0.2719, 0.0018, 0.3825], ["Mg", 0.9268, 0.0532, 0.6538], ["O", 0.1692, 0.6685, 0.4997], ["Er", 0.9381, 0.3039, 0.2938], ["Mg", 0.7432, 0.6505, 0.721], ["O", 0.4613, 0.7975, 0.2417], ["O", 0.5557, 0.2317, 0.413], ["Er", 0.3063, 0.9642, 0.3084], ["Er", 0.6896, 0.3853, 0.6643], ["Er", 0.5772, 0.7431, 0.3982], ["Mg", 0.7896, 0.1856, 0.6877], ["O", 0.8102, 0.8384, 0.7373], ["Mg", 0.1614, 0.0466, 0.8374], ["Er", 0.2922, 0.2772, 0.4945], ["Mg", 0.6155, 0.5787, 0.3252], ["Er", 0.5939, 0.8213, 0.7146], ["Er", 0.6506, 0.9985, 0.2593], ["Mg", 0.5093, 0.3726, 0.3962], ["Mg", 0.9551, 0.5462, 0.4811], ["Mg", 0.3487, 0.6446, 0.5233], ["Er", 0.2496, 0.4312, 0.3614], ["H", 0.0917, 0.7688, 0.2331], ["H", 0.6314, 0.4789, 0.2191], ["H", 0.322, 0.1632, 0.2491], ["H", 0.4665, 0.7452, 0.2142], ["H", 0.2694, 0.0512, 0.9247], ["H", 0.5049, 0.6766, 0.9046], ["H", 0.3222, 0.2916, 0.8266], ["H", 0.5472, 0.9886, 0.9227]]}, "definitions": "The barrier for holes is the channel's valence edge less the insulator's, and that for electrons is the insulator's conduction edge less the channel's. By our own rule, the glass's valence edge passes over one filled level for every 20 anions, which in oxides usually puts it 0.2 to 0.7 eV under the highest, and with nitrogen can put it further. Its conduction edge passes over up to as many empty levels that are spread over fewer than ten atoms.", "run_times": ["r²SCAN and HSE06 on the channel in our DFT code, 2 runs (3 to 12 atoms): 24 to 45 s each on 16 vCPUs (AMD EPYC, Intel Xeon).", "melt, quench and vibrations of the glass with PET-MAD, 6 runs (111 atoms): 1,550 to 1,617 s each on 4 vCPUs (AMD EPYC).", "r²SCAN relaxation of the glass in our DFT code, 6 runs (111 atoms): 179 to 303 s each on 16 vCPUs (AMD EPYC, Intel Xeon).", "levels of the glass in our DFT code, once with HSE06 and twice with dielectric-dependent PBE0, 6 runs (111 atoms): 250 to 359 s each on 16 vCPUs (AMD EPYC).", "melt and quench of the film with PET-MAD, 16 runs (144 atoms): 1,059 to 2,500 s each on 4 vCPUs (AMD EPYC, Intel Xeon).", "relaxation of the sheet on the film with PET-MAD and D3, 16 runs (180 atoms): 201 to 595 s each on 4 vCPUs (AMD EPYC, Intel Xeon).", "r²SCAN+rVV10 relaxation of the stack in our DFT code, 16 runs (180 atoms): 109 to 325 s each on 16 vCPUs (AMD EPYC, Intel Xeon)."]}